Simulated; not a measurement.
{"title": "A matched pair for the selective deposition of Ru: Ru(tmm)(CO)₃, with Si(nPr)(OMe)₃ as the inhibitor, on W(110) and on SiO₂", "precursor": "Ru(tmm)(CO)₃ [tricarbonyl(trimethylenemethane)ruthenium]", "inhibitor": "Si(nPr)(OMe)₃ [trimethoxy(propyl)silane]", "co-reactant": "H₂ [hydrogen]", "series": ["Selective deposition: Ru(tmm)(CO)₃ [tricarbonyl(trimethylenemethane)ruthenium], after Si(nPr)(OMe)₃ [trimethoxy(propyl)silane], on two surfaces. The first is each member in turn, and the second is amorphous SiO₂ with 4.1 OH per nm²", "Selective deposition: each precursor, after Si(nPr)(OMe)₃ [trimethoxy(propyl)silane], on two surfaces. The first is bare W(110), and the second is amorphous SiO₂ with 4.1 OH per nm²", "Selective deposition: Ru(tmm)(CO)₃ [tricarbonyl(trimethylenemethane)ruthenium], after each inhibitor, on two surfaces. The first is bare W(110), and the second is amorphous SiO₂ with 4.1 OH per nm²"], "method": "Plane-wave PAW DFT, on periodic slabs. Learned potentials quenched any glass and proposed the poses and paths, and r²SCAN+rVV10 refined the lowest, so it gives the structures, bond lengths and charges. The other functionals' energies are single points on those structures, with hybrids only where the slab has a gap. A lower pose or path may exist, and only a few sorts of first reaction were searched. On a layer those were up to three sorts at what is left of the surface, and one attack on the inhibitor.", "known_errors": "Such calculations failed our test of whether they predict a measured selectivity. A kinetic rule, which we fixed beforehand, turned their energies into a call of growth on one surface, on the other, or with no selectivity. It was right for 22 of 50 published cases (44%), where always saying “no selectivity” is right for 25. Of the 25 selective cases it got 6 and had 3 backwards, and it called 9 of the other 25 selective. Where all the functionals agreed it was right for 19 of 38. On 24 further cases it got 11, as does that same guess. This tests the slabs, the energies and that rule together, and says nothing of any one energy's accuracy. The simpler comparisons of rates that are given here weren't tested themselves, and neither they nor the methods' agreement should be read as a forecast of whether or where a film grows. Each surface is one small, ideal patch, which is taken to stay as it is. A rate is that of the most reactive site that was found, however scarce, so a face with few such sites can seem as reactive as one with many. Steps, grain boundaries, dirt, later reactions, the precursor's decomposition in the gas and the growth of nuclei are left out, so a ratio of first steps' rates isn't a film's selectivity. This method's transition states missed our check against measurements: r²SCAN+rVV10 put 18 of 19, mostly of small molecules on silicon and metals, lower against the gas than experiments do, and was off by 0.38 eV on average (76% of their mean size, or 3.7 decades in a rate at 250 °C), and rev-vdW-DF2 by 0.30 eV (59%). A second check judged r²SCAN+rVV10's mean errors by pass marks that we fixed beforehand. Its measurements are mostly of small molecules, and its desorptions mostly of weakly bound ones, near 200 K. The 55 free-energy barriers to desorption from metals were 22% off, mostly too high, which passes, but is no better than guessing one value for all (rev-vdW-DF2 was 30% off, mostly too low, and misses). Without Au and Ag r²SCAN+rVV10's error is 32%, which would miss. The 31 on bare oxides and graphite were 18% off, which passes (rev-vdW-DF2 was 29% off, and misses). The 20 prefactors of desorption were 1.5 decades off, mostly too high, which only just passes, but is no better than guessing one value for all. The 16 free-energy barriers to a first reaction on metals were 26% off, mostly too low, which misses (rev-vdW-DF2 was 26% off, mostly too low, and misses). The 14 free-energy barriers to a layer's decomposition on metals were 51% off, mostly too high, which misses, and is no better than guessing one value for all (rev-vdW-DF2 was 50% off, and misses). The worst was four times too high, in a perfect layer that left its fragments no free site, and 3 more layers gave no value. The 10 chances that a precursor reacts at a collision were 4.2 decades off, too high in 8, which misses, and is no better than guessing one value for all (rev-vdW-DF2 was 4.0 decades off, too high in 8, and misses). About half of those references are our estimates from the dose that saturates a face, whereas the calculation is for its best site. The 12 chances that H₂ or CH₄ reacts at a collision with a metal were 1.6 decades off, too high in 12, which passes (rev-vdW-DF2 was 1.0 decades off, too high in 10, and passes). The 43 full layers' densities were 27% off, which misses. On metals the outcome was right for 42 of 43 molecules that react on heating, and 18 of 27 that leave whole, which misses. Another 5 of its slowest cases hadn't ended. No rate was checked for a precursor of Mo, Ru or Hf, on a native oxide, or for any precursor on a layer. The SiO₂ slab isn't in its lowest form. The values here count from the slab as it was prepared, unless they say otherwise.", "definitions": "Energies are electronic ones, in eV, with no zero-point term. A binding energy, a top and a reaction energy count from the surface and the molecule apart, and are negative where they lie lower. A reaction's top is its highest saddle, or what stands in for one, and its products may lie higher still. Its barrier is that top above the whole molecule's bound state, as it's given. No barrier was searched between that state and the gas or a path's start, so the desorption barrier is taken as the binding's size. A reaction's values are those of the site where its path was followed, and its product may lie lower at another. A table of the fastest reaction's rates takes each method's own fastest at each temperature. But on a layer each reaction's way in from the gas was followed too, and gives the top where it's the harder step. A layer's loss counts from the intact layer, with any co-reactant apart. It's that of one of the better-held molecules, so a weaker one may go sooner, and the last ones later. A method that has no value for it is given r²SCAN+rVV10's in the fates. Those and the uptakes are a freshly dosed layer's, before any co-reactant. A star marks what is bound to the surface, and ·H a molecule or ligand that has taken up a hydrogen.", "rates": {"about": "Rates are by transition-state theory, from each named method's energies on r²SCAN+rVV10's structures, with a value for each temperature. The spread is the range of the methods' logarithms. rev-vdW-DF2 and optB88-vdW are close kin, so their agreement shows little. Gases are ideal, with their translation, rigid rotation, symmetry number and spin. Calculated vibrations are r²SCAN+rVV10's harmonic ones, of the whole molecule and of the surface's light atoms that it engages. A small imaginary one counts as real, and any under 50 cm⁻¹ is raised to that. Estimated vibrations come from a rule of ours, which turns a gas's rigid motions into soft vibrations and is fitted to calculated ones, so their prefactors are only typical ones. On 919 calculated states, most of them outside that fit, it misses the free energy's thermal part by 12% on average (about 13-fold in a rate at 280 °C), and by far more with bulky ligands, so it's shifted to match a like calculated state where there is one. For a bulky precursor that is bonded or reacting on an insulator's layer, that shift instead comes from fits of ours to how tightly its structure is held, made on about 4,000 calculated states. With each face left out in turn, they miss those states' thermal part by 5% on average (about threefold in a rate at 250 °C). They're less sure in the most crowded states, and at a top that is no saddle. On a conductor's layer the same fits are used, and are less sure, since they were made on insulators. They're corrected there by half of their mean miss on the clean face, for that precursor or else for others. Every site is taken to cover 0.2 nm², to match the calculated one, to ignore its neighbours and to trap each molecule that strikes it while it's empty. Desorption follows from that by detailed balance. “At once” marks a constant over kT/h, about 10¹³ s⁻¹, where this theory fails and no spread is given. A reaction's rate is how fast an unreacted site is converted for good, if that were its only reaction. A product can fall back until its by-product leaves, or until a further step uses it up, which is assumed to take a second. Only the time that a site spends unreacted is counted, so a rate can exceed that step's. A layer's group that leaves as a molecule counts as lost only once it's in the gas. An H atom that splits off an arriving molecule on a metal is assumed not to return. The rate includes the wait for a molecule, so it can't exceed the collisions, and methods that all reach that limit may still differ on the barrier. Tunnelling, other conformers and a weakly bound molecule's free gliding are left out, so the spread isn't the whole error. These are single steps on an ideal face, and not rates of growth.", "celsius": [150, 250, 350], "pressures_Pa": {"precursor": 10, "inhibitor": 100, "co-reactant": 100}}, "surfaces": {"W(110)": {"is": "bare W(110)", "work_function_eV": {"r²SCAN+rVV10": 4.99}}, "SiO₂": {"is": "amorphous SiO₂ with 4.1 OH per nm²", "note": "This is one patch of 1.5 nm² of one glass, whose sites differ from each other and from other patches'. It has strained small rings, and hollows about 5 Å deep.", "its_form_here": "These are the values of another form of the surface, 0.02 eV below the prepared one in r²SCAN+rVV10, to which it relaxed once a molecule was taken off.", "slab's_band_edges_from_the_vacuum_eV": {"r²SCAN+rVV10": {"highest_filled": -7.92, "lowest_empty": -1.73}, "HSE06-D3(BJ)": {"highest_filled": -8.86, "lowest_empty": -1.55}}}}, "precursor_on_the_clean_surfaces": {"W(110)": {"cell": "1.13 nm², 64 atoms before the gas, 3×3 k-points and 540 eV", "doubts": ["Some of these results are doubtful; see the notes after them."], "whole_molecule": {"held_by": "12 bonds between its C and the face's W, 3 bonds between its Ru and the face's W, 3 bonds between its O and the face's W and 1 bond between its H and the face's W", "shortest_distances_Å": {"its C to the face's W": 2.08, "its Ru to the face's W": 2.59, "its O to the face's W": 2.01}, "its_most_stretched_bond": "Ru–C, by 74%", "bader_charge_of_the_bound_molecule_e": -3.31, "binding_energy_eV": {"r²SCAN+rVV10": -6.13, "rev-vdW-DF2": -5.33, "optB88-vdW": -4.94, "spread": "1.19 eV (19%)"}, "vibrations": "calculated", "desorption": {"log10_prefactor_per_second_at_250_C": 20.8, "log10_rate_constant_per_second": {"r²SCAN+rVV10": [-54.1, -39.7, -30.1], "rev-vdW-DF2": [-44.6, -32.0, -23.6], "optB88-vdW": [-39.9, -28.3, -20.4], "spread": [14.2, 11.4, 9.7]}}}, "fastest_reaction_by_r²SCAN+rVV10_at_250_C": {"equation": "Ru(tmm)(CO)₃ → C₇H₅O₃Ru* + H*, by C–H scission", "sort": "scission of one of its C–H bonds", "lengths_at_its_top_Å": {"C–H, parting": 1.66}, "bader_charge_of_the_gas's_atoms_at_its_end_e": -3.99, "barrier_eV": {"r²SCAN+rVV10": 0.35, "rev-vdW-DF2": 0.33, "optB88-vdW": 0.35, "spread": "0.02 eV (6%)"}, "top_eV": {"r²SCAN+rVV10": -5.78, "rev-vdW-DF2": -5.0, "optB88-vdW": -4.58, "spread": "1.20 eV (21%)"}, "reaction_energy_eV": {"r²SCAN+rVV10": -6.82, "rev-vdW-DF2": -5.94, "optB88-vdW": -5.52, "spread": "1.30 eV (19%)"}, "vibrations": "calculated", "log10_prefactor_per_second_at_250_C": 13.5}, "log10_rate_of_the_fastest_reaction_per_site_per_second": {"r²SCAN+rVV10": [4.2, 4.2, 4.1], "rev-vdW-DF2": [4.2, 4.2, 4.1], "optB88-vdW": [4.2, 4.2, 4.1], "spread": [0.0, 0.0, 0.0]}, "other_reactions": [{"equation": "Ru(tmm)(CO)₃ → Ru(tmm)(CO)₂* + CO*", "doubts": ["Some of these results are doubtful; see the notes after them."], "r²SCAN+rVV10": {"reaction_energy_eV": -6.37}, "notes_on_the_results": {"doubts": ["At 250 °C its product mostly falls back.", "Its reaction energy is that of a lower form of the product, to which no way was calculated."]}}, {"equation": "Ru(tmm)(CO)₃ → Ru(CO)₃* + tmm*", "doubts": ["Some of these results are doubtful; see the notes after them."], "r²SCAN+rVV10": {"reaction_energy_eV": -6.42}, "notes_on_the_results": {"doubts": ["One of its bonds parts where no saddle was located, so its saddle is that of another stage.", "Its reaction energy is that of a lower form of the product, to which no way was calculated."]}}], "notes_on_the_results": {"doubts": ["The bound molecule has a bond far longer than in the gas (Ru–C, by 74%), so it's only loosely called whole. Its binding, and the barriers that count from it, are those of a molecule that has already opened or partly come apart."]}}, "SiO₂": {"cell": "1.45 nm², 101 atoms before the gas, 1×1 k-points and 540 eV", "whole_molecule": {"held_by": "1 hydrogen bond between its O and the face's H", "shortest_distances_Å": {"its O to the face's H": 2.04}, "bader_charge_of_the_bound_molecule_e": 0.04, "binding_energy_eV": {"r²SCAN+rVV10": -0.86, "rev-vdW-DF2": -0.73, "optB88-vdW": -1.06, "HSE06-D3(BJ)": -0.93, "ωB97M-V": -0.89, "spread": "0.33 eV (38%)"}, "vibrations": "calculated", "desorption": {"log10_prefactor_per_second_at_250_C": 17.6, "log10_rate_constant_per_second": {"r²SCAN+rVV10": [11.6], "rev-vdW-DF2": [10.3, 11.7, 12.7], "optB88-vdW": [6.3, 8.5, 9.9], "HSE06-D3(BJ)": [7.9, 9.8, 11.0], "ωB97M-V": [8.4, 10.2, 11.4]}}}, "fastest_reaction_by_r²SCAN+rVV10_at_250_C": {"equation": "O–H* + Ru(tmm)(CO)₃ → O–Ru(CO)₃(tmm·H)*", "doubts": ["Some of these results are doubtful; see the notes after them."], "sort": "addition of the face's O–H to its tmm ligand and its Ru", "lengths_at_its_top_Å": {"O–H, parting": 1.51, "H–C, forming": 1.3, "Ru–O, forming": 3.41}, "bader_charge_of_the_gas's_atoms_at_its_end_e": 0.73, "barrier_eV": {"r²SCAN+rVV10": 1.03, "rev-vdW-DF2": 0.96, "optB88-vdW": 0.96, "HSE06-D3(BJ)": 1.05, "ωB97M-V": 1.02, "spread": "0.09 eV (9%)"}, "top_eV": {"r²SCAN+rVV10": 0.17, "rev-vdW-DF2": 0.24, "optB88-vdW": -0.1, "HSE06-D3(BJ)": 0.12, "ωB97M-V": 0.13, "spread": "0.34 eV (200%)"}, "reaction_energy_eV": {"r²SCAN+rVV10": -1.23, "rev-vdW-DF2": -1.05, "optB88-vdW": -1.39, "HSE06-D3(BJ)": -1.19}, "vibrations": "calculated", "log10_prefactor_per_second_at_250_C": 12.0, "notes_on_the_results": {"doubts": ["By r²SCAN+rVV10 at 250 °C its product mostly falls back, so its rate rests on the assumed further step, and would be higher if that is quicker.", "Its reaction energy is that of a lower form of the product, to which no way was calculated."]}}, "log10_rate_of_the_fastest_reaction_per_site_per_second": {"r²SCAN+rVV10": [-3.4, -3.8, -5.5], "rev-vdW-DF2": [-4.3, -5.5, -6.9], "optB88-vdW": [-0.3, -2.2, -4.2], "HSE06-D3(BJ)": [-2.8, -4.1, -5.8], "ωB97M-V": [-3.0, -3.0, -4.6], "spread": [4.0, 3.3, 2.7]}, "other_reactions": [{"equation": "Ru(tmm)(CO)₃ → Ru(tmm)(CO)₂* + CO", "doubts": ["Some of these results are doubtful; see the notes after them."], "r²SCAN+rVV10": {"reaction_energy_with_the_by_product_in_the_gas_eV": 0.93}, "notes_on_the_results": {"doubts": ["Its saddle is very loose, or another motion's."]}}]}}, "inhibitor_on_the_clean_surfaces": {"W(110)": {"cell": "1.13 nm², 64 atoms before the gas, 3×3 k-points and 540 eV", "doubts": ["Some of these results are doubtful; see the notes after them."], "whole_molecule": {"held_by": "2 bonds between its Si and the face's W and 4 bonds between its O and the face's W", "shortest_distances_Å": {"its Si to the face's W": 2.61, "its O to the face's W": 2.15}, "its_most_stretched_bond": "Si–O, by 26%", "bader_charge_of_the_bound_molecule_e": -0.95, "binding_energy_eV": {"r²SCAN+rVV10": -2.41, "rev-vdW-DF2": -2.03, "optB88-vdW": -2.0, "spread": "0.41 eV (17%)"}, "vibrations": "calculated", "desorption": {"log10_prefactor_per_second_at_250_C": 21.8, "log10_rate_constant_per_second": {"r²SCAN+rVV10": [-6.4, -1.0, 2.6], "rev-vdW-DF2": [-1.8, 2.7, 5.8], "optB88-vdW": [-1.5, 3.0, 6.0], "spread": [4.9, 4.0, 3.4]}}}, "fastest_reaction_by_r²SCAN+rVV10_at_250_C": {"equation": "Si(nPr)(OMe)₃ → C₆H₁₅O₃Si* + H*, by C–H scission", "doubts": ["Some of these results are doubtful; see the notes after them."], "sort": "scission of one of its C–H bonds", "lengths_at_its_top_Å": {"C–H, parting": 1.46}, "bader_charge_of_the_gas's_atoms_at_its_end_e": -1.93, "barrier_eV": {"r²SCAN+rVV10": 0.49, "rev-vdW-DF2": 0.49, "optB88-vdW": 0.56, "spread": "0.07 eV (14%)"}, "top_eV": {"r²SCAN+rVV10": -1.93, "rev-vdW-DF2": -1.54, "optB88-vdW": -1.44, "spread": "0.49 eV (25%)"}, "reaction_energy_eV": {"r²SCAN+rVV10": -3.48, "rev-vdW-DF2": -2.91, "optB88-vdW": -2.77, "spread": "0.71 eV (20%)"}, "vibrations": "calculated and estimated", "log10_prefactor_per_second_at_250_C": 13.6, "notes_on_the_results": {"doubts": ["In its product's settled form a further bond (Si–O) is 53% longer than in the gas, and so has all but parted.", "Its reaction energy is that of a lower form of the product, to which no way was calculated."]}}, "log10_rate_of_the_fastest_reaction_per_site_per_second": {"r²SCAN+rVV10": [5.3, 5.3, 5.2], "rev-vdW-DF2": [5.3, 5.3, 5.2], "optB88-vdW": [5.3, 5.3, 5.2], "spread": [0.0, 0.0, 0.0]}, "other_reactions": [{"equation": "Si(nPr)(OMe)₃ → Si(nPr)(OMe)₂* + OMe*", "doubts": ["Some of these results are doubtful; see the notes after them."], "r²SCAN+rVV10": {"reaction_energy_eV": -3.14}, "notes_on_the_results": {"doubts": ["Its reaction energy is that of a lower form of the product, to which no way was calculated."]}}], "notes_on_the_results": {"doubts": ["The bound molecule has a bond far longer than in the gas (Si–O, by 26%), so it's only loosely called whole."]}}, "SiO₂": {"cell": "1.45 nm², 101 atoms before the gas, 1×1 k-points and 540 eV", "whole_molecule": {"held_by": "2 hydrogen bonds between its O and the face's H", "shortest_distances_Å": {"its O to the face's H": 1.68}, "bader_charge_of_the_bound_molecule_e": 0.07, "binding_energy_eV": {"r²SCAN+rVV10": -1.42, "rev-vdW-DF2": -1.36, "optB88-vdW": -1.7, "HSE06-D3(BJ)": -1.54, "ωB97M-V": -1.47, "spread": "0.34 eV (24%)"}, "vibrations": "calculated", "desorption": {"log10_prefactor_per_second_at_250_C": 20.5, "log10_rate_constant_per_second": {"r²SCAN+rVV10": [4.8, 7.8, 9.9], "rev-vdW-DF2": [5.6, 8.5, 10.4], "optB88-vdW": [1.5, 5.2, 7.6], "HSE06-D3(BJ)": [3.4, 6.7, 8.9], "ωB97M-V": [4.3, 7.4, 9.5], "spread": [4.1, 3.3, 2.8]}}}, "fastest_reaction_by_r²SCAN+rVV10_at_250_C": {"equation": "O–H* + Si(nPr)(OMe)₃ → O–Si(nPr)(OMe)₂* + MeOH", "sort": "exchange of its OMe with the face's O–H", "lengths_at_its_top_Å": {"O–H, parting": 1.36, "Si–O, parting": 1.78, "H–O, forming": 1.08, "Si–O, forming": 2.09}, "barrier_eV": {"r²SCAN+rVV10": 1.37, "rev-vdW-DF2": 1.32, "optB88-vdW": 1.45, "HSE06-D3(BJ)": 1.47, "ωB97M-V": 1.46, "spread": "0.15 eV (11%)"}, "top_eV": {"r²SCAN+rVV10": -0.06, "rev-vdW-DF2": -0.04, "optB88-vdW": -0.26, "HSE06-D3(BJ)": -0.07, "ωB97M-V": -0.01, "spread": "0.25 eV"}, "reaction_energy_with_the_by_product_in_the_gas_eV": {"r²SCAN+rVV10": -0.9, "rev-vdW-DF2": -0.85, "optB88-vdW": -1.02, "HSE06-D3(BJ)": -1.0, "ωB97M-V": -0.91, "spread": "0.17 eV (19%)"}, "desorption_barrier_of_the_by_product_eV": {"r²SCAN+rVV10": 0.4, "rev-vdW-DF2": 0.32, "optB88-vdW": 0.43, "HSE06-D3(BJ)": 0.33, "ωB97M-V": 0.39, "spread": "0.11 eV (27%)"}, "vibrations": "calculated", "log10_prefactor_per_second_at_250_C": 12.0}, "log10_rate_of_the_fastest_reaction_per_site_per_second": {"r²SCAN+rVV10": [-3.7, -3.2, -3.2], "rev-vdW-DF2": [-3.4, -3.3, -3.3], "optB88-vdW": [-4.5, -1.6, -1.6], "HSE06-D3(BJ)": [-4.8, -3.0, -3.1], "ωB97M-V": [-4.7, -3.6, -3.6], "spread": [1.4, 2.0, 2.0]}}}, "inhibitor_layers": {"W(110)": {"form": "a layer of SiC₅H₁₃O₂ and CH₂O from Si(nPr)(OMe)₃, held by Si–W and O–W bonds (Si(nPr)(OMe)₃ → SiC₅H₁₃O₂* + CH₂O* + ½ H₂)", "doubts": ["Some of these results are doubtful; see the notes after them."], "molecules_in_the_cell": 3, "molecules_per_nm2": 2.0, "height_Å": 6.3, "bonds_to_the_face_of_its_largest_fragment": {"Si–W": {"for_each_molecule": 1.0, "mean_Å": 2.51}, "O–W": {"for_each_molecule": 2.0, "mean_Å": 2.21}}, "share_of_the_face_hidden_from_above": 0.98, "widest_opening_from_above_Å": 0.8, "widest_opening_with_one_missing_Å": 5.0, "energy_of_adding_the_first_eV": {"r²SCAN+rVV10": -2.94, "rev-vdW-DF2": -2.58, "optB88-vdW": -2.53, "spread": "0.41 eV (14%)"}, "loss_by_heat": {"equation": "C₅H₁₃O₂Si* → C₃H₇* + C₂H₆O₂Si*", "doubts": ["Some of these results are doubtful; see the notes after them."], "top_eV": {"r²SCAN+rVV10": 1.56, "rev-vdW-DF2": 1.5, "optB88-vdW": 1.53, "spread": "0.06 eV (4%)"}, "reaction_energy_eV": {"r²SCAN+rVV10": 1.3, "rev-vdW-DF2": 1.28}, "vibrations": "estimated", "notes_on_the_results": {"doubts": ["By r²SCAN+rVV10 at 250 °C its product mostly falls back, so its rate of crossing is an upper limit on its decomposing by this path.", "A stretch of its way has no located saddle, and a higher one may lie there.", "Its top has no imaginary vibration among the atoms that were moved, so it's very flat, or needs more of the face to move.", "In C₅H₁₃O₂Si* → C₃H₇* + C₂H₆O₂Si* nothing was followed to the gas. Its products lie where the path ended, which may be far above their lowest places. So the molecule may decompose nearly as fast as it crosses that top.", "Its molecules also rest on the face by a fully bonded N, O or S. Scissions at that atom weren't searched, so the layer may go far sooner than this."]}}, "notes_on_the_results": {"doubts": ["The program warned of the cell with 4 molecules (density in vacuum)."]}}, "SiO₂": {"form": "a layer of SiC₅H₁₃O₂ from Si(nPr)(OMe)₃, held by Si–O bonds, in place of some of the face's H (Si(nPr)(OMe)₃ + H* → SiC₅H₁₃O₂* + CH₄O)", "molecules_in_the_cell": 4, "molecules_per_nm2": 2.8, "height_Å": 4.7, "bonds_to_the_face": {"Si–O": {"for_each_molecule": 1.0, "mean_Å": 1.64}}, "hydrogen_bonds": {"the face's O–H to its O": {"for_each_molecule": 0.2, "mean_Å": 1.66}}, "share_of_the_face_hidden_from_above": 0.97, "widest_opening_from_above_Å": 0.7, "widest_opening_with_one_missing_Å": 4.2, "face's_protons_left_in_the_cell": {"O–H": 2}, "energy_of_adding_the_first_eV": {"r²SCAN+rVV10": -0.97, "rev-vdW-DF2": -0.94, "optB88-vdW": -1.12, "HSE06-D3(BJ)": -1.1, "ωB97M-V": -1.0, "spread": "0.18 eV (19%)"}, "loss_by_heat": {"equation": "C₅H₁₃O₂Si* + H* → C₃H₈ + C₂H₆O₂Si*", "doubts": ["The step C₅H₁₃O₂Si* + H* → C₃H₈ + C₂H₆O₂Si* uses up a cell's 2 remaining acidic H, so by itself it can take at most 2 of its 4 molecules, and only thins the layer.", "Some of these results are doubtful; see the notes after them."], "top_eV": {"r²SCAN+rVV10": 2.6, "rev-vdW-DF2": 2.54, "optB88-vdW": 2.65, "HSE06-D3(BJ)": 2.67, "ωB97M-V": 2.79, "spread": "0.25 eV (10%)"}, "reaction_energy_with_the_by_product_in_the_gas_eV": {"r²SCAN+rVV10": -0.63, "rev-vdW-DF2": -0.66, "optB88-vdW": -0.49, "HSE06-D3(BJ)": -0.66, "ωB97M-V": -0.55, "spread": "0.17 eV (27%)"}, "vibrations": "calculated", "notes_on_the_results": {"doubts": ["A stretch of its way has no located saddle, and a higher one may lie there.", "The step C₅H₁₃O₃Si* + H* → C₅H₁₄O₃Si uses up a cell's 2 remaining acidic H, so by itself it can take at most 2 of its 4 molecules, and only thins the layer.", "The layer is crowded, in that its weakest molecule gains 0.3 eV less than a lone one in r²SCAN+rVV10. Any one molecule's loss can relieve that, so a fast loss may only thin the layer."]}}, "loss_by_H₂": {"equation": "C₅H₁₃O₂Si* + H₂ → C₅H₁₄O₂Si + H*", "doubts": ["Some of these results are doubtful; see the notes after them."], "top_eV": {"r²SCAN+rVV10": 2.55, "rev-vdW-DF2": 2.5, "optB88-vdW": 2.57, "HSE06-D3(BJ)": 2.55, "ωB97M-V": 2.64, "spread": "0.14 eV (5%)"}, "reaction_energy_with_the_by_product_in_the_gas_eV": {"r²SCAN+rVV10": 2.1, "rev-vdW-DF2": 1.87, "optB88-vdW": 2.33, "HSE06-D3(BJ)": 1.99, "ωB97M-V": 2.19, "spread": "0.46 eV (22%)"}, "vibrations": "calculated", "log10_rate_per_molecule_per_second": {"r²SCAN+rVV10": [-28.0, -22.1, -18.1], "rev-vdW-DF2": [-27.4, -21.6, -17.6], "optB88-vdW": [-28.2, -22.2, -18.2], "HSE06-D3(BJ)": [-28.0, -22.1, -18.0], "ωB97M-V": [-29.0, -22.9, -18.7], "spread": [1.6, 1.3, 1.1]}, "notes_on_the_results": {"doubts": ["This is of H₂'s binding. No bound state of the whole molecule was found.", "The layer is crowded, in that its weakest molecule gains 0.3 eV less than a lone one in r²SCAN+rVV10. Any one molecule's loss can relieve that, so a fast loss may only thin the layer."]}}, "notes_on_the_results": {"doubts": ["By r²SCAN+rVV10 this form wouldn't be taken up in 100 s at 100 Pa and then stay for a second, between 100 and 300 °C, so the layer may not form."]}}}, "precursor_on_a_full_layer": {"W(110)": {"note": "These take the layer as given, though r²SCAN+rVV10 doesn't show it to stay at 350 °C.", "cell": "1.48 nm², with 159 atoms in the slab and its layer, 2×2 k-points and a cutoff of 540 eV", "not_searched": ["The clean face's reaction Ru(tmm)(CO)₃ → Ru(CO)₃* + tmm* wasn't searched here."], "whole_molecule": {"held_by": "no bond or hydrogen bond, going by distances", "shortest_distances_Å": {"its C to an inhibitor's H": 2.58}, "height_of_its_Ru_above_the_undisturbed_layer's_highest_heavy_atom_Å": 0.5, "bader_charge_of_the_bound_molecule_e": -0.01, "binding_energy_eV": {"r²SCAN+rVV10": -0.68, "rev-vdW-DF2": -0.58, "optB88-vdW": -0.85, "spread": "0.27 eV (40%)"}, "vibrations": "estimated", "desorption": {"log10_prefactor_per_second_at_250_C": 17.6, "log10_rate_constant_per_second": {"r²SCAN+rVV10": [10.7, 12.1, 12.9], "rev-vdW-DF2": [12.0, "at once", "at once"], "optB88-vdW": [11.6]}}}, "log10_rate_of_the_fastest_reaction_per_site_per_second": {"r²SCAN+rVV10": [-16.5, -13.6, -11.5], "rev-vdW-DF2": [-17.1, -14.0, -11.9]}, "other_reactions": [{"equation": "Ru(tmm)(CO)₃ → C₇H₅O₃Ru* + H*, by C–H scission", "doubts": ["Some of these results are doubtful; see the notes after them."], "r²SCAN+rVV10": {"reaction_energy_eV": 0.18}, "notes_on_the_results": {"doubts": ["Its saddle wasn't followed down to the reactants and the products.", "The search moved inhibitors by up to 2.5 Å across the face, and the energies include that. No barrier to those moves was calculated, so the layer may block more than this shows."]}}]}, "SiO₂": {"note": "These take the layer as given, though r²SCAN+rVV10 doesn't show it to stay at 150 or 250 or 350 °C.", "cell": "1.45 nm², with 181 atoms in the slab and its layer, 1×1 k-points and a cutoff of 540 eV", "whole_molecule": {"held_by": "no bond or hydrogen bond, going by distances", "shortest_distances_Å": {"its H to an inhibitor's O": 2.31}, "height_of_its_Ru_above_the_undisturbed_layer's_highest_heavy_atom_Å": 2.4, "bader_charge_of_the_bound_molecule_e": -0.01, "binding_energy_eV": {"r²SCAN+rVV10": -0.45, "rev-vdW-DF2": -0.4, "optB88-vdW": -0.62, "HSE06-D3(BJ)": -0.46, "ωB97M-V": -0.5, "spread": "0.22 eV (49%)"}, "vibrations": "estimated", "desorption": {"log10_rate_constant_per_second": {"r²SCAN+rVV10": ["at once", "at once", "at once"], "rev-vdW-DF2": ["at once", "at once", "at once"], "optB88-vdW": [11.5, 12.7, "at once"], "HSE06-D3(BJ)": ["at once", "at once", "at once"], "ωB97M-V": [12.9, "at once", "at once"]}}}, "fastest_reaction_by_r²SCAN+rVV10_at_250_C": {"equation": "[C₅H₁₃O₂Si]* + Ru(tmm)(CO)₃ → [C₅H₁₃O₂Si]Ru(tmm)(CO)₂* + CO, where the inhibitor's group is in square brackets", "doubts": ["Some of these results are doubtful; see the notes after them."], "sort": "an attack at a lone pair of the inhibitor's O", "lengths_at_its_top_Å": {"Ru–C, parting": 2.89, "Ru–O, forming": 2.84}, "barrier_eV": {"r²SCAN+rVV10": 1.73, "rev-vdW-DF2": 1.77, "optB88-vdW": 1.65, "HSE06-D3(BJ)": 1.81, "ωB97M-V": 1.56, "spread": "0.25 eV (14%)"}, "reaction_energy_with_the_by_product_in_the_gas_eV": {"r²SCAN+rVV10": 1.23, "rev-vdW-DF2": 1.31, "optB88-vdW": 1.04, "HSE06-D3(BJ)": 1.27, "ωB97M-V": 0.89, "spread": "0.42 eV (34%)"}, "vibrations": "estimated", "log10_prefactor_per_second_at_250_C": 13.0, "notes_on_the_results": {"doubts": ["Its saddle wasn't followed down to the reactants and the products."]}}, "log10_rate_of_the_fastest_reaction_per_site_per_second": {"r²SCAN+rVV10": [-16.6, -13.6, -11.5], "rev-vdW-DF2": [-17.6, -14.4, -12.2], "optB88-vdW": [-13.6, -11.2, -9.5], "HSE06-D3(BJ)": [-17.5, -14.3, -12.1], "ωB97M-V": [-13.9, -11.4, -9.6], "spread": [4.0, 3.2, 2.7]}}}, "precursor_on_a_layer_with_one_molecule_missing": {"W(110)": {"note": "These take the layer as given, though r²SCAN+rVV10 doesn't show it to stay at 350 °C.", "cell": "1.48 nm², with 134 atoms in the slab and its layer, 2×2 k-points and a cutoff of 540 eV", "doubts": ["Some of these results are doubtful; see the notes after them."], "not_searched": ["No further reaction was searched, since in the learned potential the precursor reacts freely with the face itself."], "whole_molecule": {"held_by": "bonding of its C to the face's W, bonding of its O to the face's W and bonding of its Ru to the face's W", "shortest_distances_Å": {"its O to the face's W": 2.11, "its C to the face's W": 2.1}, "height_of_its_Ru_above_the_undisturbed_layer's_highest_heavy_atom_Å": -2.8, "bader_charge_of_the_bound_molecule_e": -3.01, "binding_energy_eV": {"r²SCAN+rVV10": -4.55, "rev-vdW-DF2": -4.01, "optB88-vdW": -3.86, "spread": "0.69 eV (15%)"}, "vibrations": "estimated", "desorption": {"log10_prefactor_per_second_at_250_C": 20.5, "log10_rate_constant_per_second": {"r²SCAN+rVV10": [-33.8, -23.4, -16.4], "rev-vdW-DF2": [-27.3, -18.2, -12.0], "optB88-vdW": [-25.6, -16.7, -10.8], "spread": [8.2, 6.7, 5.6]}}}, "fastest_reaction_by_r²SCAN+rVV10_at_250_C": {"equation": "Ru(tmm)(CO)₃ → C₇H₅O₃Ru* + H*, by C–H scission", "sort": "scission of one of its C–H bonds", "lengths_at_its_top_Å": {"C–H, parting": 1.56}, "barrier_eV": {"r²SCAN+rVV10": 0.15, "rev-vdW-DF2": 0.16, "optB88-vdW": 0.26, "spread": "0.11 eV (73%)"}, "top_eV": {"r²SCAN+rVV10": -4.4, "rev-vdW-DF2": -3.84, "optB88-vdW": -3.6, "spread": "0.80 eV (18%)"}, "reaction_energy_eV": {"r²SCAN+rVV10": -5.3, "rev-vdW-DF2": -4.66, "optB88-vdW": -4.42, "spread": "0.88 eV (17%)"}, "vibrations": "estimated", "log10_prefactor_per_second_at_250_C": 12.7, "notes_on_the_results": {"doubts": ["The search met a form of the layer that lies 0.20 eV below the one that it was given, and its energies count from that."]}}, "log10_rate_of_the_fastest_reaction_per_site_per_second": {"r²SCAN+rVV10": [4.2, 4.2, 4.1], "rev-vdW-DF2": [4.2, 4.2, 4.1], "optB88-vdW": [4.2, 4.2, 4.1], "spread": [0.0, 0.0, 0.0]}, "notes_on_the_results": {"doubts": ["It counts as whole here, but has taken so much charge from the surface that it has all but reacted.", "The search met a form of the layer that lies 0.20 eV below the one that it was given, and its energies count from that."]}}, "SiO₂": {"note": "These take the layer as given, though r²SCAN+rVV10 doesn't show it to stay at 150 or 250 or 350 °C.", "cell": "1.45 nm², with 161 atoms in the slab and its layer, 1×1 k-points and a cutoff of 540 eV", "whole_molecule": {"held_by": "no bond or hydrogen bond, going by distances", "shortest_distances_Å": {"its H to the face's O": 2.3}, "height_of_its_Ru_above_the_undisturbed_layer's_highest_heavy_atom_Å": -0.2, "bader_charge_of_the_bound_molecule_e": -0.01, "binding_energy_eV": {"r²SCAN+rVV10": -0.84, "rev-vdW-DF2": -0.77, "optB88-vdW": -1.09, "HSE06-D3(BJ)": -0.84, "ωB97M-V": -0.88, "spread": "0.32 eV (38%)"}, "vibrations": "estimated", "desorption": {"log10_prefactor_per_second_at_250_C": 17.6, "log10_rate_constant_per_second": {"r²SCAN+rVV10": [8.9, 10.6, 11.7], "rev-vdW-DF2": [9.7, 11.2, 12.2], "optB88-vdW": [6.0, 8.2, 9.7], "HSE06-D3(BJ)": [11.6], "ωB97M-V": [8.4, 10.2, 11.4]}}}, "log10_rate_of_the_fastest_reaction_per_site_per_second": {"r²SCAN+rVV10": [-11.2, -11.5, -9.8], "rev-vdW-DF2": [-13.8, -13.3, -11.3], "optB88-vdW": [-8.3, -9.0, -7.7], "HSE06-D3(BJ)": [-12.9, -12.6, -10.7], "ωB97M-V": [-10.4, -9.3, -8.0], "spread": [5.5, 4.3, 3.6]}, "other_reactions": [{"equation": "O–H* + Ru(tmm)(CO)₃ → O–Ru(CO)₃(tmm·H)*", "doubts": ["Some of these results are doubtful; see the notes after them."], "r²SCAN+rVV10": {"reaction_energy_eV": -0.36}, "notes_on_the_results": {"doubts": ["At 250 °C its product mostly falls back.", "Its saddle wasn't followed down to the reactants and the products."]}}, {"equation": "[C₅H₁₃O₂Si]* + Ru(tmm)(CO)₃ → [C₅H₁₃O₂Si]Ru(tmm)(CO)₂* + CO, where the inhibitor's group is in square brackets", "doubts": ["Some of these results are doubtful; see the notes after them."], "r²SCAN+rVV10": {"reaction_energy_with_the_by_product_in_the_gas_eV": 1.01}, "notes_on_the_results": {"doubts": ["Its saddle wasn't followed down to the reactants and the products."]}}]}}, "comparison": {"about": "These are calculated steps on ideal slabs, and no forecast of whether or where a film grows, even where the methods agree. A rule that we built on such steps called 22 of 50 published cases of selective deposition rightly (44%), where always saying “no selectivity” gets 25. What follows comes from the same states as the rates above. The precursor's uptake is how often an empty site gains it for at least a second. Where the bound molecule stays that long, every collision is assumed to count, less any that a calculated saddle before that state turns back. Otherwise it's the collisions times the chance of its likeliest reaction that leaves its central atom there. It has a range where a product can fall back or carry that atom off, or where the whole molecule, if it ignored its neighbours, would fill most sites but leaves within a second, as the further step that uses that state up takes a second or no time. Where r²SCAN+rVV10 has a by-product leave within that second, its calculated exit is the further step, and gives no range. By our own criterion the inhibitor stays where a lone molecule takes the layer's form within 100 s at 100 Pa, and then can't return to the gas within a second. A form that loses an H to a metal, or an acidic one to a bare metallic nitride's N or a metal's adsorbed O (whose hop to the metal is assumed), stays instead unless it's over 0.2 eV uphill in free energy, with that H adsorbed or gone as H₂ at 0.1 Pa, and always where we lack the H's energy. The layer is then taken to be complete, unless heat removes one of its molecules, or takes one over the top of a scission on a metal (other than a β hydrogen's), within a second, which may only thin it, and the precursor then has no rate. Nor has it where a form that wouldn't last crosses such a top, or loses one of two fragments other than H, sooner than it returns to the gas. Otherwise, where no form stays the surface is taken to be clean, though a few molecules may still break there, and where only another form does, whose layer wasn't calculated, the precursor has no rate. A layer is full by our own cut-off on what a further molecule gains, and a missing molecule's site is as it was before the inhibitor came. Further bonds, cross-links and reactions of a molecule's leftover ligands are left out, and only a few sorts of loss were searched. A form that has given off a by-product is assumed not to return, though on a hydroxylated oxide it might, by taking a neighbouring OH's proton.", "the_inhibitor's_fate": {"W(110)": {"note": "These leave out a possible way of decomposing, which wasn't searched.", "r²SCAN+rVV10": ["stays unless it decomposes", "stays unless it decomposes", "may decompose"], "rev-vdW-DF2": ["stays unless it decomposes", "stays unless it decomposes", "may decompose"], "optB88-vdW": ["stays unless it decomposes", "stays unless it decomposes", "may decompose"]}, "SiO₂": {"r²SCAN+rVV10": ["reacts too slowly to stay", "reacts too slowly to stay", "reacts too slowly to stay"], "rev-vdW-DF2": ["reacts too slowly to stay", "reacts too slowly to stay", "reacts too slowly to stay"], "optB88-vdW": ["reacts too slowly to stay", "stays", "stays"], "HSE06-D3(BJ)": ["reacts too slowly to stay", "reacts too slowly to stay", "reacts too slowly to stay"], "ωB97M-V": ["reacts too slowly to stay", "reacts too slowly to stay", "reacts too slowly to stay"]}}, "log10_of_the_precursor's_uptake_on_W(110)_over_that_on_SiO₂": {"without the inhibitor": {"r²SCAN+rVV10": [7.6, 8.0, "7.0 to 9.6"], "rev-vdW-DF2": [8.5, "7.9 to 9.6", "7.5 to 11.0"], "optB88-vdW": [4.5, "4.7 to 6.4", "4.8 to 8.3"], "spread": [4.0, 3.3, 2.7]}}, "at_250_C": {"the inhibitor": "By r²SCAN+rVV10, on W(110) the inhibitor stays unless it decomposes, and on SiO₂ it reacts too slowly to stay. On W(110) heat breaks up a better-held molecule of the layer in very roughly 10^2 s (C₅H₁₃O₂Si* → C₃H₇* + C₂H₆O₂Si*, +1.3 eV), though its fragments lie so high, where its path ended, that they would nearly always rejoin. What that leaves can differ from the calculated gap. On W(110) the layer may decompose far sooner than calculated, by a scission that wasn't searched. On W(110) each of its molecules keeps a reactive group on its Si, whose further reactions are left out. On W(110) no rate is given for the layer's loss by H₂. On SiO₂ the inhibitor would react in about 10^3.2 s, so a longer dose or a slightly lower barrier would leave some of it. By optB88-vdW, on SiO₂ it stays.", "without the inhibitor": "By r²SCAN+rVV10, on W(110) the precursor binds by 6.1 eV and stays, and is assumed to be taken up at every collision, which is an upper limit, as any barrier on its way in is left out. On W(110) its bound state already has a bond far longer than in the gas, and so is partly reacted. On SiO₂ the precursor is taken up by reacting (O–H* + Ru(tmm)(CO)₃ → O–Ru(CO)₃(tmm·H)*), at about 10^-4 s⁻¹. Its calculated uptake is at least tenfold faster on W(110) by all 3 methods."}}, "run_times": {"about": "Measured hours of all the calculations that this pair draws on, most of which other records share. A card is a GPU.", "programs": ["dft", "dft", "PET-MAD-S 1.6.0", "simple-dftd3 1.7"], "r²SCAN+rVV10": {"core_hours": 1564.17, "card_hours": 0.62}, "rev-vdW-DF2": {"core_hours": 204.39}, "optB88-vdW": {"core_hours": 205.07}, "HSE06-D3(BJ)": {"core_hours": 3.44, "card_hours": 0.26}, "ωB97M-V": {"core_hours": 17.34, "card_hours": 0.55}, "searches, and other runs": {"core_hours": 838.17, "card_hours": 0.27}}}